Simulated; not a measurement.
{"formula": "MgTi3S6", "space_group": "P-3m1", "property": "plasma frequency and Fermi velocity", "method": {"name": "r²SCAN+rVV10", "program": "The DFT code and BoltzTraP2 26.3.1", "known_error": "In our tests on 28 metals, its plasma frequencies missed the measured ones by 13% in the median and were mostly too high, most of all in the magnets Fe and FeSn, at 1.7 and 2.6 times the measured."}, "notes": ["BoltzTraP2 interpolated the bands from 2327 irreducible k-points. The sums over the Fermi surface are at 300 K, without spin–orbit coupling. The plasma frequency is Drude's, unscreened. All electrons are taken to have one mean free path λ, which isn't calculated. Correlations that make electrons heavier are left out.", "These are the figures of the magnetic order that is given, and can change much with that order.", "The remaining notes are on the crystal's structure and ground state.", "Without a U, r²SCAN+rVV10 can turn an insulating sulfide or selenide with moments into a metal, as r²SCAN did GaV₄S₈ in our tests, though most such metals had no gap in HSE06 either.", "r²SCAN+rVV10 can give a metal moments that are too large, or that the real one lacks, and can choose the wrong order."], "caution": "Some of these results are doubtful; see the notes after them.", "structure": {"cell": {"a": 3.482, "c": 17.579}, "sites": [["Mg", "1a", 0, 0, 0], ["Ti", "1b", 0, 0, 0.5], ["Ti", "2c", 0, 0, 0.182], ["S", "2d", "1/3", "2/3", 0.0886], ["S", "2d", "1/3", "2/3", 0.4215], ["S", "2d", "1/3", "2/3", 0.7454]], "relaxed_in": "r²SCAN+rVV10", "starting_structure": "a calculated one from the Materials Project"}, "values": {"plasma_frequency_eV": 1.42, "rms_fermi_velocity_1e5_m_per_s": 2.27, "resistivity_times_mean_free_path_1e-16_ohm_m2": 58.3, "lowest_plasma_frequency_eV": 0.08, "highest_plasma_frequency_eV": 1.74, "resistivity_times_mean_free_path_along_best_axis_1e-16_ohm_m2": 38.9, "resistivity_times_mean_free_path_along_worst_axis_1e-16_ohm_m2": null, "spin_polarisation_of_current_percent": 72}, "ground_state": {"method": "r²SCAN+rVV10", "program": "dft", "energy_above_hull_meV_per_atom": 99, "magnetic_order": "ferromagnetic", "kind_of_order_is_decided_in_this_method": false}, "notes_on_the_results": {"notes": ["The plasma frequency is 1.74 eV in the ab plane and 0.08 along c, with a root mean square of 1.42.", "The resistivity times λ is 38.9 × 10⁻¹⁶ Ω m² in the ab plane and 14000 along c, with a harmonic mean of 58.3. A product of over 999 isn't given as a value, since it is only rough, and the k-mesh's noise can make it far too low.", "The mean plasma frequency is 1.32 eV for the majority spin and 0.53 eV for the minority spin, which add in squares. In these sums the two spins have 0.21 and 0.06 states per eV and atom, with root-mean-square velocities of 2.39 and 1.81 × 10⁵ m/s. With one relaxation time, the current's spin polarisation is 72%, in favour of the majority spin.", "A plasma frequency under 0.2 eV may be mostly the k-mesh's noise.", "In this method it has few carriers, whose number rests on a slight overlap of the bands, so these figures are only rough.", "The remaining notes are on the crystal's structure and ground state.", "The crystal's relaxation began in space group P3m1 with 10 atoms in the primitive cell, and ended within 0.03 Å of the higher symmetry of space group P-3m1.", "Learned potentials relaxed some other structures of this formula and put them higher, and DFT didn't calculate them, so one may still be lower.", "The magnetic order is undecided, since the lowest states are too close to rank with confidence."]}, "run_times": {"this_property": ["r²SCAN+rVV10 single point with band energies, 12 runs (10 atoms, 768 k-points, spin-polarised): from 22 s to 42 s (both of those: bands at 320 k-points) on 16 vCPUs, summing to 5.8 min.", "BoltzTraP2, band interpolation and Boltzmann transport, 5 runs (10 atoms, 10 bands): from 4 s (48 irreducible k-points) to 44 s (2,327 irreducible k-points) on 4 vCPUs (AMD EPYC), summing to 66 s.", "Together these used 98 vCPU-minutes."]}}